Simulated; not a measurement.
{"formula": "Rb4MnSbCl12", "space_group": "P4/mmm", "property": "altermagnetism and spin splitting", "method": {"name": "r²SCAN+U+rVV10 (U = 1.7 eV on Mn)", "program": "dft", "known_error": "Its classing of a given order agreed with a second analysis for all 137 antiferromagnets in our tests, so it is as sure as the calculated order and structure."}, "notes": ["In the calculated order, spins are opposed in all of the Mn–Mn pairs at 7.12 Å and in none at 9.71 Å. The real crystal's pattern can be another.", "The values leave out spin–orbit coupling.", "The remaining notes are on the crystal's structure and ground state.", "In our tests on five chlorides and bromides, the gap in r²SCAN with a U was up to 1.5 eV too narrow.", "r²SCAN+U+rVV10 can choose the wrong magnetic order, or give one to a crystal that really has none."], "caution": "The crystal's structure or ground state is in some doubt; see the notes after the results.", "values": {"is_altermagnet": false, "largest_spin_moment_within_a_sphere_μB": 3.76}, "structure": {"cell": {"a": 7.124, "c": 9.708}, "sites": [["Rb", "4i", 0, 0.5, 0.2206], ["Mn", "1a", 0, 0, 0], ["Sb", "1d", 0.5, 0.5, 0.5], ["Cl", "2g", 0, 0, 0.2369], ["Cl", "2h", 0.5, 0.5, 0.2553], ["Cl", "4j", 0.2433, 0.2433, 0], ["Cl", "4k", 0.2613, 0.2613, 0.5]], "relaxed_in": "r²SCAN+U+rVV10 (U = 1.7 eV on Mn)", "starting_structure": "a guess, made by putting other elements into another crystal's structure, and relaxing or resizing it with learned potentials"}, "ground_state": {"method": "r²SCAN+U+rVV10", "program": "dft", "energy_above_hull_meV_per_atom": 0, "magnetic_order": "antiferromagnetic"}, "notes_on_the_results": {"notes": ["It isn't an altermagnet, since a translation takes one spin's atoms to the other's, which makes the two spins' bands the same at every k-point. None of the orders that were searched is one.", "The remaining notes are on the crystal's structure and ground state.", "The ground state's band edges weren't searched for again with spin–orbit coupling, so its gap with that may be too wide."]}}